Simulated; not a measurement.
{"formula": "Sr2RhIrO6", "space_group": "C2/m", "property": "relaxed structure and formation energy", "method": {"name": "r²SCAN", "program": "Our DFT code, and our DFT code for spin–orbit coupling, in r²SCAN's locally collinear form", "known_error": "On oxides and halides in our tests, it missed measured formation enthalpies by 0.07 eV per atom and volumes by 1% on average. Its competing phases and elements may have used any of our builds. Put on one zero, their energies agreed within 0.13 meV per atom in nine of ten, but about one magnetic run in fifty ended in another state."}, "notes": ["A learned potential took the relaxation's first steps, and DFT finished it. No distortion of lower symmetry was looked for, except any that an order of spins or orbitals brings, so the crystal may be unstable against one.", "The values with spin–orbit coupling rest on a further run, with no atom moved and the spins started along c. All the others leave it out. In our tests on six compounds, our DFT code and VASP differed by 0.01 eV per atom on average in the coupling's effect on the formation energy.", "The hull is built from a list of measured and predicted phases of these elements, in the same method. Most of those were relaxed by a learned potential and then loosely by DFT, which in a few left the potential's cell as it was.", "In our tests the cohesive energies of 22 transition metals missed by 0.4 eV per atom on average, and a compound carries its elements' errors in proportion.", "The states at the Fermi level are averaged over about 0.1 eV.", "A label such as O1 counts that element's sites, in the structure's order.", "The formation energy is relative to fcc Sr (ferromagnetic in r²SCAN, unlike the real metal; the moments lower that metal by about 8 meV per Sr atom), fcc Rh, fcc Ir and O₂ molecules.", "Our list of phases has no other structure of this formula, so none was compared.", "Without a U, r²SCAN can turn an insulating oxide or halide with moments into a metal.", "The magnetic orders were compared without spin–orbit coupling, which is strong on Rh and Ir, and can change which is lowest.", "r²SCAN can give a metal moments that are too large, or that the real one lacks, and can choose the wrong order."], "caution": "Some of these results are doubtful; see the notes after them.", "structure": {"cell": {"a": 10.175, "b": 3.204, "c": 7.494, "beta": 90.21}, "sites": [["Sr", "4i", 0.2488, 0, 0.2451], ["Rh", "2a", 0, 0, 0], ["Ir", "2c", 0, 0, 0.5], ["O", "4i", 0.0649, 0, 0.7458], ["O", "4i", 0.3788, 0, 0.9543], ["O", "4i", 0.3807, 0, 0.546]], "relaxed_in": "r²SCAN", "before_relaxation": {"source": "a guess, made by putting other elements into another crystal's structure, and relaxing or resizing it with learned potentials", "space_group": "C2/m", "cell": {"a": 10.196, "b": 3.2, "c": 7.457, "beta": 90.17}, "sites": [["Sr", "4i", 0.2489, 0, 0.2439], ["Rh", "2a", 0, 0, 0], ["Ir", "2c", 0, 0, 0.5], ["O", "4i", 0.064, 0, 0.7469], ["O", "4i", 0.3769, 0, 0.9534], ["O", "4i", 0.3812, 0, 0.545]]}}, "values": {"formation_energy_eV_per_atom": -1.861, "energy_above_hull_meV_per_atom": 0, "cohesive_energy_eV_per_atom": 5.18, "band_gap_eV": 0.0, "states_at_fermi_level_per_eV_per_atom": 0.21, "unenhanced_sommerfeld_coefficient_mJ_per_K2_per_mol_of_atoms": 0.49, "density_g_per_cm3": 7.7, "volume_Å3_per_atom": 12.22, "magnetic_order": "ferromagnetic", "kind_of_order_is_decided_in_this_method": false, "net_moment_μB_per_formula_unit": 2.0, "formation_energy_with_spin_orbit_eV_per_atom": -1.872, "band_gap_with_spin_orbit_eV": 0.0, "states_at_fermi_level_with_spin_orbit_per_eV_per_atom": 0.25, "dimensions_of_bonding": 3, "is_polar": false, "nearest_neighbours_Å": {"Ir–O": 1.95, "Rh–O": 2.02, "Sr–O": 2.48}, "neighbours": {"Sr": "8 O at 2.48 to 2.62 Å [1 more O at 3.19 Å]", "Rh": "6 O (2 at 2.02 and 4 at 2.05 Å) [RhO₆ octahedron, angles 77 to 103°]", "Ir": "6 O (2 at 1.95 and 4 at 2.04 Å) [IrO₆ octahedron, angles 77 to 103°]", "O1": "1 Ir at 1.95 Å, 1 Rh at 2.02 Å (Ir–O–Rh 141°) and 2 Sr at 2.48 Å", "O2": "2 Rh at 2.05 Å (103° apart) and 3 Sr (2 at 2.54 and 1 at 2.55 Å)", "O3": "2 Ir at 2.04 Å (103° apart) and 3 Sr (2 at 2.60 and 1 at 2.62 Å)"}, "shortest_distances_of_other_pairs_Å": {"Sr–Rh": 3.12, "Sr–Ir": 3.18, "Sr–Sr": 3.2, "Rh–Rh": 3.2, "Ir–Ir": 3.2, "Rh–Ir": 3.75}, "lowest_mixture_of_other_formulas": [{"formula": "Sr5Ir3O12", "space_group": "P-62m", "share_of_atoms": 0.667, "formation_energy_eV_per_atom": -2.079, "structure_is_by_analogy": true}, {"formula": "Sr3Rh16O32", "space_group": "P-1", "share_of_atoms": 0.17, "formation_energy_eV_per_atom": -1.254, "structure_is_from": "the Materials Project"}, {"formula": "SrRh2O4", "space_group": "Pnma", "share_of_atoms": 0.163, "formation_energy_eV_per_atom": -1.602, "structure_is_by_analogy": true}], "energy_above_that_mixture_meV_per_atom": 0}, "notes_on_the_results": {"notes": ["Through its 8 O, Sr shares faces with 2 Sr, edges with 4 Sr, 3 Rh and 3 Ir, and corners with 2 Rh and 2 Ir. Through its 6 O, Rh shares edges with 6 Sr and 2 Rh, and corners with 4 Sr and 2 Ir. Through its 6 O, Ir shares edges with 6 Sr and 2 Ir, and corners with 4 Sr and 2 Rh.", "The relaxed crystal is itself among the listed phases, one built by analogy with a form of Ca₂RhIrO₆.", "The magnetic order is undecided, since the lowest states are too close to rank with confidence.", "It has no gap, as the valence and conduction bands overlap, by at least 0.35 eV.", "With spin–orbit coupling it has no gap, as the valence and conduction bands, of both spins together, overlap by at least 0.10 eV. Without it there is none, as they overlap by at least 0.30 eV. The two overlaps come from different k-points, so a change in them needn't all be the coupling's.", "With the coupling, single spins ended up to 96° from their starting order and axis, so its changes include that.", "With spin–orbit coupling, Ir's spin density can point many ways within each atom, and r²SCAN has no unique form for that. The run with it takes the locally collinear form, which follows the spin's direction at each point. The gap and Ir's spin can depend strongly on that choice, and on the code. The projected form, which is our DFT code's default and takes only the spin along one axis, tends to give narrower gaps, and the multicollinear form wider ones. None is known to be the most accurate. We haven't tested this form's energies or densities of states against another code."]}, "run_times": {"relaxation_and_ground_state": ["The learned potential PET-MAD, first guess at the structure, which DFT may not use (10 atoms): 12 s on 4 vCPUs (Intel Xeon).", "Our DFT code, r²SCAN single point, 7 runs (10 atoms): from 11 s (96 k-points, spin-polarised) to 22 s (240 k-points, spin-polarised, light settings) on 4 vCPUs (AMD EPYC), summing to 2.1 min.", "Our DFT code, r²SCAN single point, 15 runs (spin-polarised): from 6 s (10 atoms, 288 k-points, light settings) to 72 s (40 atoms, 96 k-points, light settings) on 16 vCPUs (AMD EPYC), summing to 5.3 min.", "Our DFT code, r²SCAN relaxation, 4 runs (spin-polarised): from 18 s (10 atoms, 324 k-points, 6 steps) to 75 s (20 atoms, 384 k-points, 2 steps) on 16 vCPUs (AMD EPYC), summing to 2.9 min.", "Our DFT code, r²SCAN single point with band energies, 5 runs (10 atoms, 768 k-points, spin-polarised): from 19 s (bands at 38 k-points) to 43 s (bands at 501 k-points) on 16 vCPUs (AMD EPYC), summing to 2.1 min.", "Our DFT code, r²SCAN single point with band energies (10 atoms, 162 k-points, bands at 20 k-points, with the density of states on a finer mesh, spin-polarised): 47 s on 4 vCPUs (Intel Xeon).", "Our DFT code, r²SCAN+SOC single point with band energies (10 atoms, 162 k-points, bands at 20 k-points, with a search for the band edges over many further k-points, with the density of states on a finer mesh): 15 min on 4 vCPUs (Intel Xeon).", "Together these used 4.0 vCPU-hours."]}}